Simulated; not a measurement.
{"formula": "Y4PtTe2S", "space_group": "P2/m", "property": "orbital make-up of the electronic states", "method": {"name": "r²SCAN+rVV10, with Löwdin's projections of the states", "program": "our DFT code", "known_error": "In our tests on 61 crystals, our DFT code and VASP agreed within 0.05 eV on a centre and 1 point on a share nine times in ten, but another choice of orbitals often changes a share by 10 to 60% of itself, and typically moves a centre by 0.1 eV, or by 0.3 for an early metal's d and 0.7 for a metal's p."}, "notes": ["Our DFT code projects the states on free atoms' orbitals, made orthogonal by Löwdin's method, and our own script averages over energy, so counts and shares are approximate.", "A shell's centre is the mean energy of the middle 80% of its filled states, over all its element's atoms, and its marks are the means around their 10% and 90% points. Its count includes its share of the bonds, so a formally empty shell has one too.", "Energies are from the Fermi level, and states are counted down to −12 eV, or −17 for Y 4d, Te 5s, Te 5p and S 3p. A shell may have gaps between its marks, so its centre is a mean and needn't be a level. Weight in a distant band can pull a mark far out, and the centre too.", "Densities of states are of both spins, and are converged to about 5%, except beside narrow peaks and in dips. Those at the Fermi level are averaged over about 0.1 eV, so beside a steep edge they take in its tail.", "The rest of the states lies in shells that aren't named, such as most elements' outer s, or in no orbital, as between the atoms. Most metals' empty p shells aren't projected on, so their neighbours' counts and shares take in part of that weight.", "The d shell of Y is wide enough to take in part of the neighbours' states, so its weight in the filled states and at the Fermi level can be too high.", "These states are calculated without spin–orbit coupling, which would split Pt 5d and Te 5p."], "values": {"filled_shells": {"Y 4d": {"electrons_per_atom": 2.1, "centre_eV": -3.05, "lower_mark_eV": null, "upper_mark_eV": -0.3}, "Pt 5d": {"electrons_per_atom": 8.9, "centre_eV": -3.8, "lower_mark_eV": -4.4, "upper_mark_eV": -3.2}, "Te 5s": {"electrons_per_atom": 1.6, "centre_eV": -12.3, "lower_mark_eV": -12.7, "upper_mark_eV": -11.5}, "Te 5p": {"electrons_per_atom": 4.6, "centre_eV": -3.88, "lower_mark_eV": -5.3, "upper_mark_eV": -2.7}, "S 3p": {"electrons_per_atom": 4.7, "centre_eV": -5.1, "lower_mark_eV": -5.9, "upper_mark_eV": -3.9}}, "states_at_the_fermi_level_per_eV_per_atom": 0.49, "mean_states_per_eV_per_atom_in_ranges_from_the_fermi_level": {"−1.5 to 0 eV": 0.33, "−0.3 to 0 eV": 0.48, "0 to 0.3 eV": 0.66, "0 to 1.5 eV": 0.49}, "shares_at_the_fermi_level_percent": {"Y 4d": 76, "Te 5p": 5, "Pt 5d": 2, "S 3p": 1, "the rest": 15}, "states_at_the_fermi_level_per_eV_per_atom_of_its_element": {"Y 4d": 0.75, "Pt 5d": 0.099, "Te 5s": 0.006, "Te 5p": 0.11, "S 3p": 0.043}}, "structure": {"cell": {"a": 7.281, "b": 4.082, "c": 7.428, "beta": 108.88}, "sites": [["Y", "2m", 0.2611, 0, 0.7838], ["Y", "2n", 0.2269, 0.5, 0.2095], ["Pt", "1a", 0, 0, 0], ["Te", "1f", 0, 0.5, 0.5], ["Te", "1g", 0.5, 0, 0.5], ["S", "1e", 0.5, 0.5, 0]], "relaxed_in": "r²SCAN+rVV10", "starting_structure": "a calculated one from the Alexandria database"}, "ground_state": {"method": "r²SCAN+rVV10", "program": "our DFT code", "energy_above_hull_meV_per_atom": 40, "magnetic_order": "none"}, "notes_on_the_results": {"notes": ["Part of Y 4d lies far down, among the s bands, which pull its lower mark down to −7.8 eV, so that isn't given as a value.", "Within 1.5 eV of the Fermi level the density of states, per eV and atom and averaged over about 0.1 eV, is highest (0.76) at −0.50 eV. It stays above half of that from −0.72 to +0.38 eV. Unaveraged, it is under 0.002, as in a gap or a very light band, from about −2.08 to −1.23 eV."]}, "run_times": {"this_property": ["Our DFT code, r²SCAN+rVV10 single point with density of states (8 atoms, 225 k-points, 1,600-point k-mesh for the density of states): 37 s on 16 vCPUs (AMD EPYC)."]}}